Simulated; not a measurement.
{"formula": "LuVO4", "space_group": "Cmcm", "property": "orbital make-up of the electronic states", "method": {"name": "r²SCAN, with Löwdin's projections of the states", "program": "our DFT code", "known_error": "In our tests on 61 crystals, our DFT code and VASP agreed within 0.05 eV on a centre and 1 point on a share nine times in ten, but another choice of orbitals often changes a share by 10 to 60% of itself, and typically moves a centre by 0.1 eV, or by 0.3 for an early metal's d and 0.7 for a metal's p."}, "notes": ["Our DFT code projects the states on free atoms' orbitals, made orthogonal by Löwdin's method, and our own script averages over energy, so counts and shares are approximate.", "A shell's centre is the mean energy of the middle 80% of its filled states, over all its element's atoms, and its marks are the means around their 10% and 90% points. Its count includes its share of the bonds, so a formally empty shell has one too.", "What a shell has below the lowest energy that is counted, as in the 2s bands of N, O and F, is left out, so its count can be short.", "Energies are from the valence-band top, and states are counted down to −12 eV. A shell may have gaps between its marks, so its centre is a mean and needn't be a level. Weight in a distant band can pull a mark far out, and the centre too.", "The shares of the highest filled and the lowest empty state are means over any states that are degenerate with them. Those within 0.3 eV can differ, since a flatter band nearby can outweigh that state.", "The rest of the states lies in shells that aren't named, such as most elements' outer s, or in no orbital, as between the atoms. Most metals' empty p shells aren't projected on, so their neighbours' counts and shares take in part of that weight.", "The d shell of Lu is wide enough to take in part of the neighbours' states, so its weight in the filled states can be too high.", "r²SCAN puts Lu's filled 4f levels too high, so their centre is too shallow, and their share of the highest filled states can be too high.", "These states are calculated without spin–orbit coupling, which would split Lu 4f.", "The remaining notes are on the crystal's structure and ground state.", "In our tests on thirteen oxides of pentavalent V, the gap in r²SCAN was from 13% narrower than the measured one to 30% wider, and more often wider."], "structure": {"cell": {"a": 5.764, "b": 8.593, "c": 6.925}, "sites": [["Lu", "4a", 0, 0, 0], ["V", "4c", 0, 0.3626, 0.25], ["O", "8f", 0, 0.2515, 0.053], ["O", "8g", 0.2439, 0.9746, 0.25]], "relaxed_in": "r²SCAN", "starting_structure": "a calculated one from the Open Quantum Materials Database"}, "values": {"filled_shells": {"Lu 5d": {"electrons_per_atom": 1.1, "centre_eV": -2.69, "lower_mark_eV": -3.6, "upper_mark_eV": -0.9}, "Lu 4f": {"electrons_per_atom": 14.0, "centre_eV": -1.59, "lower_mark_eV": -2.1, "upper_mark_eV": -1.0}, "V 3d": {"electrons_per_atom": 2.9, "centre_eV": -3.0, "lower_mark_eV": -3.8, "upper_mark_eV": -1.4}, "O 2p": {"electrons_per_atom": 4.8, "centre_eV": -1.99, "lower_mark_eV": -3.5, "upper_mark_eV": -0.4}}, "shares_within_0.3_eV_of_the_valence_band_top_percent": {"O 2p": 88, "Lu 4f": 9, "Lu 5d": 1, "V 3d": 1, "the rest": 1}, "shares_within_0.3_eV_of_the_conduction_band_bottom_percent": {"V 3d": 70, "O 2p": 16, "Lu 5d": 12, "the rest": 2}, "shares_of_the_highest_filled_state_percent": {"O 2p": 93, "Lu 4f": 6, "the rest": 1}, "shares_of_the_lowest_empty_state_percent": {"V 3d": 72, "Lu 5d": 17, "O 2p": 11, "the rest": 1}}, "ground_state": {"method": "r²SCAN", "program": "our DFT code", "energy_above_hull_meV_per_atom": 77, "magnetic_order": "none"}, "notes_on_the_results": {"notes": ["The remaining notes are on the crystal's structure and ground state.", "The crystal lies 77 meV per atom above another structure of this formula, a measured one (COD 9013518) in space group I4_1/amd."]}, "run_times": {"this_property": ["Our DFT code, r²SCAN single point with density of states (12 atoms, 144 k-points, 1,152-point k-mesh for the density of states): 19 s on 16 vCPUs (AMD EPYC)."]}}